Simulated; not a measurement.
{"formula": "Na3Np2HfS6", "space_group": "C2/m", "property": "plasma frequency and Fermi velocity", "method": {"name": "r²SCAN", "program": "The DFT code and BoltzTraP2 26.3.1", "known_error": "In our tests on 28 metals, its plasma frequencies missed the measured ones by 13% in the median and were mostly too high, most of all in the magnets Fe and FeSn, at 1.7 and 2.6 times the measured."}, "notes": ["BoltzTraP2 interpolated the bands from 322 irreducible k-points. The sums over the Fermi surface are at 300 K, without spin–orbit coupling. The plasma frequency is Drude's, unscreened. All electrons are taken to have one mean free path λ, which isn't calculated. Correlations that make electrons heavier are left out.", "In reality an actinide's 5f bands are much changed by spin–orbit coupling and by correlation, which are left out, so these figures are only a rough guide wherever those bands reach the Fermi level.", "These are the figures of the magnetic order that is given, and can change much with that order.", "The remaining notes are on the crystal's structure and ground state.", "A partly filled 5f shell has several states in r²SCAN, and a calculation can end in one that is up to 0.1 eV per atom above the lowest, with another gap and another ranking of the magnetic orders. In our tests, r²SCAN's volumes for metals with moments on uranium, plutonium or americium ran from 6% too small to 15% too large.", "The ground state's moments on neptunium are the spins alone, without the orbital moments that spin–orbit coupling brings. The real moments on neptunium, and their order, may be quite different, and in many such metals they vanish.", "r²SCAN can give a metal moments that are too large, or that the real one lacks, and can choose the wrong order."], "caution": "The crystal's structure or ground state is in some doubt; see the notes after the results.", "values": {"plasma_frequency_eV": 1.62, "rms_fermi_velocity_1e5_m_per_s": 2.69, "resistivity_times_mean_free_path_1e-16_ohm_m2": 54.8, "lowest_plasma_frequency_eV": 0.97, "highest_plasma_frequency_eV": 1.97, "resistivity_times_mean_free_path_along_best_axis_1e-16_ohm_m2": 37.3, "resistivity_times_mean_free_path_along_worst_axis_1e-16_ohm_m2": 127}, "structure": {"cell": {"a": 6.802, "b": 11.825, "c": 7.029, "beta": 109.03}, "sites": [["Na", "2a", 0, 0, 0], ["Na", "4g", 0, 0.332, 0], ["Np", "4h", 0, 0.167, 0.5], ["Hf", "2d", 0, 0.5, 0.5], ["S", "4i", 0.2654, 0, 0.7273], ["S", "8j", 0.232, 0.345, 0.7302]], "relaxed_in": "r²SCAN", "starting_structure": "a calculated one from the Alexandria database"}, "ground_state": {"method": "r²SCAN", "program": "dft", "energy_above_hull_meV_per_atom": 37, "magnetic_order": "antiferromagnetic"}, "notes_on_the_results": {"notes": ["The plasma frequency is 1.97 eV at 7° from a, 1.73 along b and 0.97 at 7° from the normal to the ab plane, with a root mean square of 1.62. On their own k-mesh, these sums have 0.31 states per eV and atom at the Fermi level.", "The resistivity times λ is 37.3 × 10⁻¹⁶ Ω m² at 7° from a, 49.8 along b and 127 at 7° from the normal to the ab plane, with a harmonic mean of 54.8.", "The remaining notes are on the crystal's structure and ground state.", "The ground state's Fermi level lies about 0.4 eV above a gap of about 0.7 eV, with 2 electrons between them for every 24 atoms. DFT can miss strong correlation in the 5f bands of neptunium, so the real states at the Fermi level may be quite different.", "Spin–orbit coupling takes the ground state's density of states at the Fermi level from 0.31 to 0.42 per eV per atom."]}, "run_times": {"this_property": ["r²SCAN single point with band energies, 5 runs (24 atoms, 180 k-points, spin-polarised): from 10 min (bands at 116 k-points) to 44 min (bands at 322 k-points) on 16 vCPUs, summing to 2.0 h.", "BoltzTraP2, band interpolation and Boltzmann transport, 3 runs (24 atoms, 12 bands): from 3 s (47 irreducible k-points) to 4 s (322 irreducible k-points) on 4 vCPUs, summing to 10 s.", "Together these used 31 vCPU-hours."]}}